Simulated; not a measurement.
{"formula": "PbSnTe2", "space_group": "R-3m", "property": "band gap under pressure", "method": {"name": "r²SCAN+rVV10, from cells of slightly less and more volume with the shape and atoms relaxed, at 0 K", "program": "dft", "known_error": "In our tests of r²SCAN on nine mostly stiff crystals without moments, the gap's dE/d ln V was on average 1.0 eV from the measured one and its dE/dP 7 meV per GPa, though a soft crystal's error per GPa can be many times that."}, "notes": ["The remaining notes are on the crystal's structure and ground state.", "Without spin–orbit coupling, the gap in r²SCAN+rVV10 of a compound of Pb, Bi or Po can be far wider than the real one, as it is in PbTe and Bi₂Te₃.", "With spin–orbit coupling a gap in r²SCAN+rVV10 is usually too narrow, so it needn't be nearer the real one than the gap without."], "caution": "Some of these results are doubtful; see the notes after them.", "values": {"gap_slope_with_pressure_meV_per_GPa": -55.2, "gap_slope_with_log_volume_eV": 2.53, "least_direct_gap_slope_with_log_volume_eV": 2.65, "hydrostatic_bulk_modulus_GPa": 45.8}, "structure": {"cell": {"a": 4.534, "c": 22.218}, "sites": [["Pb", "3a", 0, 0, 0], ["Sn", "3b", 0, 0, 0.5], ["Te", "6c", 0, 0, 0.2473]], "relaxed_in": "r²SCAN+rVV10", "starting_structure": "a calculated one from the Materials Project"}, "ground_state": {"method": "r²SCAN+rVV10", "program": "dft", "energy_above_hull_meV_per_atom": 5, "band_gap_eV": 0.52, "band_gap_with_spin_orbit_eV": 0.0, "magnetic_order": "none"}, "notes_on_the_results": {"notes": ["With 2% less and more volume (steps of 0.02 in ln V), and the shape and atoms relaxed, the pressure changes by +0.96 and −0.88 GPa, which is a bulk modulus of 45.8 GPa. Each 1% of volume changes a by 0.34% and c by 0.32%.", "The r²SCAN+rVV10 gap changes by −52 meV when squeezed and by +49 meV when stretched, so dE/d ln V is 2.53 eV and dE/dP is −55.2 meV per GPa.", "The least direct gap changes by −54 meV when squeezed and by +52 meV when stretched, so its dE/d ln V is 2.65 eV and its dE/dP is −57.9 meV per GPa.", "Spin–orbit coupling closes the gap in r²SCAN+rVV10, so these values, which leave it out, may be far off."]}, "run_times": {"this_property": ["r²SCAN+rVV10 relaxation in a fixed cell, 5 runs (4 atoms, 256 k-points): from 5 s to 9 s (both of those: 1 step) on 4 vCPUs, summing to 36 s.", "r²SCAN+rVV10 single point with band energies, 3 runs (4 atoms, 196 k-points, bands at 39 k-points): 7 to 8 s each on 4 vCPUs (AMD EPYC), summing to 23 s.", "Together these used 3.9 vCPU-minutes."]}}